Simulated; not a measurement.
{"material": "amorphous SiO₂/largely crystalline HfO₂ with an oxide layer of P", "family": "dipole layers between amorphous silica and largely crystalline hafnia", "design": {"dopant": "P", "codopant": null, "share": 50}, "added_cations_1e14_per_cm2": {"P": 7.26}, "method": "Learned potentials made this structure. NEP89 quenched the two films, and PET-MAD relaxed them, and then, with every mass set to 25 u, melted the middle of the stack at 5000 K, held it at 3200 K for 4.5 ps, cooled it to 1400 K in 9 ps and then to 100 K, and relaxed it. r²SCAN at 500 eV (PAW, Γ point, dipole correction) then relaxed it for up to 12 steps, towards 0.12 eV/Å. Atoms tagged 0 stayed where the potentials put them, and those tagged 2 moved as one body. The undoped stacks' and crystalline oxides' values were calculated beforehand in the DFT code, with the same PAW files. A threshold shift is the vacuum step of a blank, which is the same stack with a layer of HfO₂, less this stack's. In trials with P alone, no chain of bonds joined the silica to the hafnia in 3 of 16 cells. The shift of such a cell is that of two separate faces with the oxide between them, and not of a bonded gate stack.", "check_against_measurements": "This method missed its check: for six elements, differences between mean shifts were 0.32 V off, where 0.25 was allowed and predicting no change gives 0.44. That supports a large change's direction, and not its size. The other quantities are unchecked. No measured shift was compared for P.", "limits": "There is no silicon channel, gate metal or fixed charge, and the layer was put at the interface by hand. The potentials have no explicit long-range electrostatics. PET-MAD's energies favour large dipoles more than r²SCAN's do, so it probably exaggerates differences between layers. The slab's free faces can set its gap. The melt's height is fixed by an assumed volume for each oxide, which the added thickness mostly repeats.", "note": "This is one small glass. Its step scatters from glass to glass by 0.6 to 1.2 V, depending on the layer, so only the mean of many is a prediction. A state's shares are as the DFT code divides it among the atoms, and another division would give other shares.", "zero_of_the_shifts": "The blank only adds HfO₂ to HfO₂, which should shift nothing, yet its vacuum step lies 0.26 ± 0.05 V from that of the stack with no layer, for an unknown cause. So the zero of these shifts is unsure by about that much, and those from the blank were mostly more negative than the measured ones.", "threshold_shift_of_all_cells_V": {"mean": -0.386, "standard_error": 0.126, "cells": 123, "mean_from_the_stack_with_no_layer": -0.117}, "left_out_of_the_mean_because": "the gap was under 0.2 eV", "r2SCAN": {"vacuum_step_hafnia_less_silica_eV": -1.219, "slab_gap_eV": 0.008, "highest_filled_state_shares": {"O": 0.57, "Si": 0.01, "Hf": 0.01, "P": 0.41}, "lowest_empty_state_shares": {"O": 0.9, "Si": 0.0, "Hf": 0.04, "P": 0.06}, "threshold_shift_V": -0.784, "largest_force_left_eV_per_angstrom": 0.11, "dopants": {"P": {"effective_coordination_number": 3.78, "oxygen_bond_angstrom": 1.545, "share_of_its_oxygens_on_Si": 0.11, "share_of_its_oxygens_on_Hf": 0.67}}, "Si_O_Si_bridges": 46, "oxygens_on_one_Si": 4, "O_O_bonds": 0}, "structure_from_the_learned_potentials": {"cell_angstrom": [10.5, 10.5, 31.0], "elements": "O O Si O Si Si Si O O O O Si O O O O O O O Si O Si O Si O Si Si O O Si O Si O O O O O Si O O Si O Si Si O O Si O O O O Si Si O O O Si O Si O O O O O O O O Si O Si Si O Hf O O Hf O Hf O O Hf O Hf O O O O O Hf Hf O O Hf O O O O Hf O O Hf O O O O O O O Hf Hf O O O O Hf O Hf O Hf Hf O O Hf Hf Hf O O Hf O O Hf O Hf O O O O Hf O Hf O O O O O P O O O P O P O O O O P O O O O P O P O O P O O O O P", "tags": "0111000110110110100101010110110110111100010001011111101100011000100111012211111112222121122112112121121111221221212222211222112122222111221121211111111111111111111111111111", "positions_angstrom": [[1.367, 3.552, 9.189], [0.882, 4.676, 11.734], [6.949, 4.784, 9.689], [2.428, 2.573, 11.218], [2.68, 0.043, 7.394], [1.785, 3.06, 7.693], [7.221, 2.867, 6.078], [4.557, 9.445, 13.141], [8.815, 8.897, 10.976], [1.906, 1.447, 7.626], [7.948, 7.075, 13.631], [3.954, 8.097, 12.47], [5.672, 4.278, 8.781], [0.269, 8.836, 14.11], [4.763, 6.71, 12.683], [3.459, 10.0, 8.74], [2.315, 2.17, 15.968], [0.466, 3.497, 6.768], [2.461, 7.602, 8.72], [1.727, 2.296, 14.451], [6.526, 1.433, 5.677], [1.002, 7.657, 13.275], [8.234, 2.994, 7.43], [7.722, 10.022, 10.631], [9.153, 5.465, 6.7], [5.493, 5.353, 12.222], [7.844, 1.449, 14.005], [6.089, 9.77, 6.911], [6.418, 9.886, 11.529], [5.494, 0.139, 12.61], [8.081, 5.749, 9.018], [10.422, 9.043, 10.996], [8.298, 1.001, 10.603], [5.876, 3.805, 6.291], [1.003, 0.905, 14.176], [0.503, 7.712, 11.709], [7.73, 3.558, 10.396], [1.09, 3.37, 10.769], [10.291, 7.312, 8.013], [7.688, 7.738, 7.488], [4.943, 3.433, 7.601], [8.976, 0.283, 14.002], [8.811, 6.591, 7.821], [9.366, 3.856, 6.548], [3.839, 0.305, 6.246], [3.765, 8.366, 10.873], [5.399, 0.698, 6.643], [3.131, 2.469, 13.659], [6.618, 4.901, 13.313], [6.225, 5.673, 10.825], [2.574, 7.91, 13.235], [0.244, 4.804, 13.246], [8.594, 2.452, 11.186], [5.242, 8.067, 8.701], [10.186, 2.61, 10.961], [0.745, 3.522, 14.097], [3.756, 8.474, 9.272], [8.5, 3.417, 5.158], [6.584, 8.789, 8.078], [4.692, 1.371, 11.893], [0.736, 6.191, 13.884], [1.533, 9.385, 7.097], [3.312, 3.668, 7.391], [7.314, 9.8, 9.127], [6.401, 0.757, 13.775], [0.505, 9.265, 9.49], [5.182, 1.82, 7.833], [10.468, 10.335, 13.589], [8.176, 2.419, 12.741], [3.73, 2.642, 12.177], [1.046, 8.33, 8.276], [0.237, 10.315, 11.967], [8.459, 9.662, 24.307], [4.961, 0.597, 25.835], [5.87, 3.867, 17.647], [5.162, 6.155, 19.907], [1.386, 6.849, 22.014], [3.42, 2.918, 21.778], [6.578, 4.617, 20.178], [5.153, 1.614, 21.951], [10.216, 8.056, 21.787], [10.206, 5.53, 24.026], [1.454, 4.41, 24.311], [3.209, 0.274, 24.023], [3.207, 5.521, 24.017], [7.105, 7.191, 19.735], [10.209, 0.279, 24.015], [10.186, 6.382, 20.334], [6.722, 8.852, 18.397], [6.709, 6.997, 25.408], [1.457, 0.596, 25.836], [3.279, 6.389, 20.592], [2.91, 8.568, 18.063], [1.454, 3.038, 25.786], [7.748, 2.289, 15.366], [8.835, 8.821, 18.041], [4.954, 3.039, 25.79], [6.83, 8.37, 21.714], [3.206, 2.995, 23.829], [8.511, 9.432, 22.246], [8.342, 5.603, 20.536], [8.456, 5.849, 25.842], [4.868, 7.6, 18.408], [6.298, 9.592, 20.175], [1.777, 4.104, 21.843], [1.454, 9.302, 22.255], [10.207, 8.252, 23.829], [6.708, 8.25, 23.825], [6.646, 3.024, 21.554], [10.208, 7.0, 25.414], [4.958, 5.848, 25.831], [5.273, 7.054, 21.675], [10.209, 3.003, 23.828], [4.745, 1.183, 16.036], [3.209, 6.994, 25.404], [3.208, 8.247, 23.82], [10.209, 1.746, 25.409], [6.71, 0.278, 24.018], [6.709, 1.744, 25.413], [4.518, 0.276, 20.5], [10.218, 9.075, 20.096], [8.459, 0.596, 25.835], [1.458, 9.661, 24.307], [3.208, 1.744, 25.414], [1.492, 5.511, 20.443], [4.98, 4.163, 22.176], [8.457, 8.291, 25.781], [3.1, 8.061, 21.776], [4.957, 8.289, 25.779], [8.46, 3.038, 25.783], [4.957, 4.406, 24.31], [6.709, 5.525, 24.019], [8.458, 4.413, 24.313], [2.23, 7.443, 16.344], [5.473, 2.22, 19.576], [8.351, 6.961, 21.983], [1.46, 8.29, 25.78], [4.959, 9.66, 24.307], [4.774, 9.501, 22.183], [7.78, 3.679, 16.73], [1.46, 5.848, 25.837], [9.855, 3.744, 16.693], [6.703, 2.999, 23.832], [0.561, 4.311, 18.91], [7.256, 0.376, 18.315], [10.136, 4.755, 17.795], [8.29, 4.201, 22.044], [3.75, 2.549, 17.805], [3.154, 9.128, 20.047], [4.87, 3.262, 18.641], [9.11, 4.837, 13.272], [7.888, 5.646, 13.931], [7.797, 5.218, 15.408], [2.089, 6.609, 18.538], [2.488, 4.886, 16.633], [3.449, 9.55, 16.306], [8.208, 1.269, 19.078], [4.502, 10.348, 18.283], [2.931, 1.456, 20.599], [8.275, 2.593, 18.369], [7.919, 1.554, 20.548], [3.838, 2.629, 16.173], [0.876, 9.423, 17.954], [1.858, 6.151, 17.035], [5.987, 9.5, 16.504], [0.244, 6.018, 17.049], [10.044, 9.533, 18.673], [4.494, 4.072, 12.054], [9.655, 0.592, 18.842], [4.085, 4.3, 19.461], [8.731, 5.174, 18.309], [4.705, 10.292, 16.726]]}, "structure_after_r2SCAN": {"cell_angstrom": [10.5, 10.5, 31.0], "elements": "O O Si O Si Si Si O O O O Si O O O O O O O Si O Si O Si O Si Si O O Si O Si O O O O O Si O O Si O Si Si O O Si O O O O Si Si O O O Si O Si O O O O O O O O Si O Si Si O Hf O O Hf O Hf O O Hf O Hf O O O O O Hf Hf O O Hf O O O O Hf O O Hf O O O O O O O Hf Hf O O O O Hf O Hf O Hf Hf O O Hf Hf Hf O O Hf O O Hf O Hf O O O O Hf O Hf O O O O O P O O O P O P O O O O P O O O O P O P O O P O O O O P", "tags": "0111000110110110100101010110110110111100010001011111101100011000100111012211111112222121122112112121121111221221212222211222112122222111221121211111111111111111111111111111", "positions_angstrom": [[1.367, 3.552, 9.189], [1.014, 4.787, 11.731], [6.958, 4.783, 9.684], [2.53, 2.697, 11.294], [2.68, 0.043, 7.394], [1.785, 3.06, 7.693], [7.221, 2.867, 6.078], [4.628, 9.578, 13.12], [8.869, 8.978, 11.011], [1.906, 1.447, 7.626], [8.167, 7.185, 13.641], [4.047, 8.208, 12.47], [5.672, 4.278, 8.781], [0.414, 8.939, 14.141], [4.94, 6.877, 12.7], [3.459, 10.0, 8.74], [2.392, 2.318, 16.058], [0.466, 3.497, 6.768], [2.461, 7.602, 8.72], [1.827, 2.413, 14.482], [6.526, 1.433, 5.677], [1.111, 7.744, 13.293], [8.234, 2.994, 7.43], [7.805, 10.106, 10.592], [9.153, 5.465, 6.7], [5.607, 5.484, 12.262], [7.96, 1.509, 14.022], [6.089, 9.77, 6.911], [6.54, 10.099, 11.557], [5.605, 0.273, 12.662], [8.081, 5.749, 9.018], [10.475, 9.104, 11.017], [8.471, 1.053, 10.498], [5.876, 3.805, 6.291], [1.162, 1.001, 14.194], [0.576, 7.792, 11.747], [7.758, 3.568, 10.389], [1.172, 3.447, 10.791], [10.291, 7.312, 8.013], [7.688, 7.738, 7.488], [4.943, 3.433, 7.601], [9.126, 0.385, 14.029], [8.811, 6.591, 7.821], [9.366, 3.856, 6.548], [3.839, 0.305, 6.246], [3.795, 8.42, 10.877], [5.399, 0.698, 6.643], [3.261, 2.624, 13.768], [6.757, 5.055, 13.342], [6.27, 5.698, 10.819], [2.687, 7.963, 13.256], [0.364, 4.905, 13.232], [8.667, 2.491, 11.166], [5.242, 8.067, 8.701], [10.264, 2.722, 11.07], [0.847, 3.627, 14.12], [3.756, 8.474, 9.272], [8.5, 3.417, 5.158], [6.584, 8.789, 8.078], [4.813, 1.538, 11.996], [0.838, 6.279, 13.914], [1.533, 9.385, 7.097], [3.312, 3.668, 7.391], [7.314, 9.8, 9.127], [6.503, 0.809, 13.892], [0.505, 9.265, 9.49], [5.182, 1.82, 7.833], [10.608, 10.43, 13.595], [8.189, 2.429, 12.708], [3.832, 2.791, 12.256], [1.046, 8.33, 8.276], [0.34, 10.384, 11.974], [8.783, 9.886, 24.407], [5.285, 0.822, 25.934], [6.134, 3.945, 17.568], [5.488, 6.383, 19.952], [1.736, 7.099, 22.114], [3.726, 3.106, 21.907], [6.895, 4.828, 20.217], [5.489, 1.817, 22.018], [10.51, 8.24, 21.881], [10.53, 5.754, 24.125], [1.778, 4.635, 24.411], [3.533, 0.498, 24.122], [3.531, 5.746, 24.116], [7.416, 7.416, 19.81], [10.533, 0.503, 24.114], [10.514, 6.584, 20.464], [7.042, 9.088, 18.45], [7.033, 7.222, 25.507], [1.781, 0.82, 25.935], [3.618, 6.555, 20.691], [3.192, 8.767, 18.144], [1.778, 3.262, 25.885], [7.975, 2.399, 15.376], [9.148, 9.031, 18.156], [5.278, 3.264, 25.889], [7.144, 8.61, 21.797], [3.53, 3.22, 23.929], [8.824, 9.662, 22.323], [8.65, 5.834, 20.584], [8.78, 6.074, 25.941], [5.18, 7.842, 18.48], [6.583, 9.798, 20.225], [2.122, 4.335, 21.917], [1.784, 9.496, 22.334], [10.531, 8.477, 23.928], [7.032, 8.475, 23.924], [6.972, 3.261, 21.648], [10.532, 7.224, 25.513], [5.282, 6.072, 25.93], [5.572, 7.304, 21.741], [10.533, 3.227, 23.927], [4.873, 1.441, 16.086], [3.533, 7.219, 25.504], [3.532, 8.472, 23.92], [10.534, 1.97, 25.509], [7.034, 0.503, 24.117], [7.033, 1.968, 25.512], [4.818, 0.484, 20.571], [10.528, 9.288, 20.209], [8.783, 0.821, 25.935], [1.782, 9.886, 24.406], [3.532, 1.969, 25.513], [1.818, 5.716, 20.511], [5.285, 4.371, 22.235], [8.782, 8.516, 25.88], [3.496, 8.228, 21.86], [5.281, 8.514, 25.878], [8.784, 3.262, 25.882], [5.282, 4.631, 24.41], [7.033, 5.75, 24.119], [8.782, 4.638, 24.412], [2.602, 7.587, 16.416], [5.721, 2.443, 19.609], [8.654, 7.194, 22.057], [1.784, 8.514, 25.879], [5.283, 9.885, 24.406], [5.105, 9.732, 22.27], [8.092, 3.793, 16.706], [1.784, 6.073, 25.936], [10.162, 3.941, 16.759], [7.027, 3.224, 23.932], [0.868, 4.523, 18.983], [7.56, 0.596, 18.386], [10.436, 4.958, 17.861], [8.59, 4.443, 22.119], [3.927, 2.76, 17.906], [3.483, 9.31, 20.14], [5.163, 3.474, 18.652], [9.23, 4.903, 13.232], [8.06, 5.757, 13.92], [8.024, 5.326, 15.408], [2.419, 6.788, 18.616], [2.796, 5.022, 16.722], [3.699, 9.764, 16.372], [8.513, 1.493, 19.148], [4.735, 10.619, 18.345], [3.237, 1.656, 20.712], [8.582, 2.807, 18.424], [8.198, 1.785, 20.611], [3.884, 2.731, 16.319], [1.186, 9.615, 18.07], [2.195, 6.314, 17.112], [6.251, 9.808, 16.565], [0.585, 6.201, 17.105], [10.351, 9.749, 18.788], [4.572, 4.224, 12.173], [9.963, 0.805, 18.944], [4.427, 4.59, 19.392], [9.052, 5.402, 18.384], [4.938, 10.513, 16.806]]}, "run_times": ["melt and quench of 2 cells with the learned potential PET-MAD, 64 runs (172 atoms): 2,562 to 6,478 s each on 4 vCPUs (AMD EPYC, Intel Xeon).", "r²SCAN relaxation, 127 runs (172 atoms): 106 to 929 s each on 16 vCPUs (AMD EPYC, Intel Xeon).", "HSE06 single point, 4 runs (172 atoms): 365 to 768 s each on 16 vCPUs (AMD EPYC, Intel Xeon)."]}